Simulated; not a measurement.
{"formula": "ZrTa2B6", "space_group": "P6/mmm", "property": "optical response and colour of a metal", "method": {"name": "r²SCAN", "program": "dft", "known_error": "In our tests on 21 metals, its reflectance near 633 nm missed the measured one by 4 percentage points in the median, but by 19 to 28 in copper, TiN and AuAl₂, and in an earlier test by 38 in VN."}, "notes": ["The spectrum is that of independent particles, without local fields or spin–orbit coupling. The free electrons' damping isn't calculated, but taken as 0.1 eV. The transitions between bands are smeared by 0.1 eV, and their lifetimes, which would smooth peaks and dips, are left out.", "A reflectance is a flat surface's at normal incidence, and the colour is that of its mirror reflection in daylight. They and ε are means over polarisations. The film is free-standing and has that mean ε, and the sunlight is AM1.5G. The sphere is far smaller than the wavelength, and a value for a range is a mean over photon energy. The dip is the lowest clear local minimum from 390 to 750 nm, and its place is only rough.", "The lowest plasmon is taken as the first energy at which ε₁ rises through zero with an ε₂ under 2, or under 5 if that zero is sharp. The strongest peak of energy loss can lie far higher. Over 8 eV ε₁ often grazes zero, so the plasmon can be many eV wide, and another zero could have counted. Its energy hasn't been tested against measurement."], "values": {"unscreened_plasma_energy_of_free_electrons_eV": 7.73, "least_unscreened_plasma_energy_over_polarisations_eV": 7.62, "polarisation_of_plasmon_and_onset": "none, as they are those of the mean ε", "lowest_plasmon_eV": 22.77, "interband_onset_eV": null, "reflectance_percent": {"450 nm": 48, "550 nm": 62, "633 nm": 67, "650 nm": 68}, "permittivity_at_633_nm": {"ε1": -11, "ε2": 15}, "dip_in_reflectance": {"wavelength_nm": 390, "reflectance_percent": 37}, "interband_ε2": {"0.5 eV": 58, "0.75 eV": 36, "1 eV": 24, "1.25 eV": 20, "1.5 eV": 17, "2 eV": 14, "3 eV": 8.0, "5 eV": 9.9}, "plasmonic_quality_−ε1/ε2_at_633_nm": 0.77, "colour_CIELAB": {"L*": 83, "a*": 1, "b*": 13, "C*": 13}, "sunlight_absorbed_by_an_opaque_piece_percent": 29, "daylight_through_a_10_nm_film_percent": 32, "width_of_hyperbolic_range_eV": 0.0, "absorption_of_a_small_sphere_in_water_um2_per_um3": {"400 to 700 nm": 23, "700 to 1350 nm": 3.4}, "mean_interband_ε2_from_800_to_2500_nm": 28}, "structure": {"cell": {"a": 5.395, "c": 3.376}, "sites": [["Zr", "1a", 0, 0, 0], ["Ta", "2c", "1/3", "2/3", 0], ["B", "6k", 0.3361, 0, 0.5]], "relaxed_in": "r²SCAN", "starting_structure": "a calculated one from the Alexandria database"}, "ground_state": {"method": "r²SCAN", "program": "dft", "energy_above_hull_meV_per_atom": 38, "magnetic_order": "none"}, "notes_on_the_results": {"notes": ["The free electrons' plasma energy is 7.73 eV (7.6 across c and 8.0 along c). The mean ε₁ first rises through zero at 3.02 eV, but with an ε₂ of 8.2 that is too damped to count as a plasmon. The lowest zero that is sharp, or has little loss, is the plasmon at 22.77 eV.", "Up to 8 eV, the mean ε₂ of the transitions between bands has a local peak of 11 at 3.8 eV. It is already over 1 at 0.3 eV, the lowest energy that is looked at, so no onset is given. A clear window, in which it stays under 1 just above the plasmon, is looked for only where the plasmon lies under 5 eV.", "Between 0.5 and 5 eV, a small sphere of it in water absorbs with its most prominent peak at 2.92 eV, where its cross-section for each volume is 35 μm² per μm³ and ε is −1.0 + 8.1i for the polarisation that absorbs most. By 5 eV that cross-section has risen further, to 44. The sphere's plasmon needs ε₁ near −3.5 and a small ε₂.", "From 5.76 eV to 6.79 eV, ε₁ is negative for one polarisation and positive for another, and that is the widest of several such stretches. But to count as hyperbolic it has to be larger in size than ε₂ in both, and no such range is 0.05 eV wide. Within that stretch it comes nearest at 6.16 eV, where ε is 1.6 + 10i across c and −0.91 + 8.8i along c."]}, "run_times": {"this_property": ["r²SCAN single point with independent-particle optics (9 atoms, 832 k-points, 75 bands, k·p interpolation between the k-points): 51 s on 4 vCPUs (AMD EPYC)."]}}